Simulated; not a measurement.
{"subject": "Diffusion of one Mo adatom on bare CoSi₂(111), ending in a Si–Co–Si trilayer", "series": ["Adatoms on bare CoSi₂(111), ending in a Si–Co–Si trilayer, in which the adatom changes", "Mo adatoms on bare faces of compounds and semiconductors, in which the substrate changes"], "substrate": "The cell has Co₂₇Si₅₄ and one adatom, in 11.26 × 11.26 Å at 120°, and is 23.1 Å high. The slab was cut from the bulk crystal, with 3 Si–Co–Si trilayers. The lowest is held at the bulk's places. Its lattice constants are r²SCAN+rVV10's. The clean slab was relaxed in each semilocal method, also from one random shake, which found nothing lower by over 0.02 eV.", "method": {"r²SCAN+rVV10": "Plane-wave PAW in the DFT code, with a cutoff of 510 eV (the middle of a smooth one), 3 × 3 k-points centred on Γ, Gaussian smearing of 0.15 eV extrapolated to zero, and a dipole correction. Spin is collinear, with a free moment. Each site and saddle is converged to 0.03 eV/Å on DFT's own forces, and each saddle's DFT curvature along its path is negative or nearly zero, unless a doubt says otherwise. Forces had an SCF tolerance of 1e-6 eV an atom, which is looser than the default. Each energy had the default, and the program's search for lower electronic states.", "rev-vdW-DF2": "Converged in the same way in the same cell, with a cutoff of 420 eV. Its points began at r²SCAN+rVV10's, and it had no search of its own for other sites or paths.", "RPBE": "Converged in the same way in the same cell, with a cutoff of 420 eV. Its points began at r²SCAN+rVV10's, and it had no search of its own for other sites or paths.", "search": "The learned potential PET-OMat-S v1.0.0, corrected to this case's 17 r²SCAN+rVV10 points, proposed the structures. From 7 unlike places it found 2 sites and traced 2 paths between sites. Exchange with the surface's atoms isn't covered. Every energy here is DFT's, but which sites a saddle joins, and the stability of each point in other directions, rest on that corrected potential.", "left_out": "The energies have no zero-point or thermal part, and no spin–orbit coupling. The cell is neutral, and the surface has no defects but those named."}, "known_errors": ["Against 87 measured barriers on flat faces, mostly of metals, r²SCAN+rVV10's median error is 26% (0.08 eV), more often too high than too low, which misses our mark of 20%. Between cases that share an adatom or a substrate and differ by over 0.1 eV, it has the right order in 169 of 186 pairs, with a mean error of 47% of the mean difference. The measurements have errors too, and those of different laboratories sometimes differ severalfold. Only 9 of them aren't on metals (Ge(001), Si(001), TiO2(110), graphene), and there the median error is 31% (0.09 eV), or 26% in PBEsol.", "Against 26 measured adsorption energies of metal atoms, nearly all on metals, r²SCAN+rVV10's median error is 26% (0.53 eV; always guessing the measured median gives 15%), and it binds too strongly in 21. That misses our mark of 10%.", "A harder search from other starts, begun on another potential, was made for 19 random cases of this sort (4 slower ones, on the less symmetric faces above all, had not ended, and may do worse). It changed 1 of 18 barriers by over 0.03 eV (+0.12 eV), and 3 more had a value in only one of the searches. Rearranged structures are only met by chance, and it met one over 0.1 eV below the usual search's lowest in 4 of those cases. In one its lowest site was 0.1 eV (3%) lower.", "Thicker or wider slabs of this sort weren't tried with an adatom."], "meanings": "An adsorption energy is from the clean slab and the free atom, and is negative where the atom binds. A barrier for hopping is the highest saddle on the lowest route that was found from the adatom's lowest site to a copy of it, less that site's energy. A structure counts as rearranged, and not as a site, if an atom of the slab has left its place, or if the adatom lies over 2 Å below where it would touch the slab from above (by covalent radii).", "energies_eV": {"barrier for hopping, in the easiest direction": {"r²SCAN+rVV10": 2.49, "rev-vdW-DF2": 2.471, "RPBE": 2.42}, "adsorption energy": {"r²SCAN+rVV10": -6.008, "rev-vdW-DF2": -6.412, "RPBE": -5.489}}, "agreement_between_methods": ["The barrier for hopping spans 0.070 eV among these 3 methods, or 3% of their mean size.", "The adsorption energy spans 0.923 eV among these 3 methods, or 15% of their mean size.", "They agree on the sign of each energy that more than one of them gives."], "rates_per_second": {"about": "At 25, 100, 250 and 400 °C, for crossing one copy of that saddle from the site that its barrier counts from, by transition-state theory with no tunnelling or recrossing. Every method takes r²SCAN+rVV10's prefactors, which treat the adatom alone, on a held slab, as a quantum harmonic oscillator. The prefactors haven't been checked against measurements, and an error of 0.1 eV in a barrier changes a rate 49-fold at 25 °C and 5.6-fold at 400 °C.", "hopping, in the easiest direction": {"prefactor": "1.5e13, 1.5e13, 1.4e13, 1.4e13 (from vibrations of 6.0, 6.0 and 6.3 THz at the site, and 4.0 and 4.1 THz across the saddle)", "r²SCAN+rVV10": "1.2e-29, 3.4e-21, 1.5e-11, 3.2e-6", "rev-vdW-DF2": "2.6e-29, 6.2e-21, 2.2e-11, 4.4e-6", "RPBE": "1.9e-28, 3.0e-20, 6.9e-11, 1.1e-5", "fastest_over_slowest": "15, 8.8, 4.7, 3.3"}}, "routes_in_r²SCAN+rVV10": {"barrier for hopping, in the easiest direction": "Routes of this height span the whole plane. On the corrected potential one of them has 2 moves, of 2.3 and 2.3 Å, and advances by (1.9, 3.2) Å."}, "sites_and_saddles_in_r²SCAN+rVV10": {"lowest site": {"nearest_neighbours_A": "1 Si at 2.39, 3 Si at 2.44, 3 Co at 2.54", "height_over_the_clean_slab's_outermost_atom_A": 0.79, "most_displaced_atom_of_the_slab": "Si, by 0.29 Å", "adatom's_Bader_charge_e": 0.37, "adatom's_Hirshfeld_moment_muB": 0.0, "change_in_the_work_function_eV": -0.57, "atoms_around_the_adatom_A": "Mo 0.00 0.00 0.00; Si 0.00 0.00 -2.39; Si 2.05 1.18 -0.58; Si 0.00 -2.37 -0.58; Si -2.05 1.18 -0.58; Co 0.00 2.13 -1.38; Co -1.85 -1.07 -1.38; Co 1.85 -1.07 -1.38"}, "saddle of the hop": {"energy_over_the_lowest_site_eV": 2.49, "nearest_neighbours_A": "1 Co at 2.31, 2 Si at 2.50", "height_over_the_clean_slab's_outermost_atom_A": 1.49, "most_displaced_atom_of_the_slab": "Si, by 0.09 Å", "adatom's_Bader_charge_e": 0.44, "adatom's_Hirshfeld_moment_muB": 2.75, "cell's_moment_muB": 2.44, "change_in_the_work_function_eV": -0.82, "adatom's_rough_share_of_the_motion_along_the_path": 0.88, "atoms_around_the_adatom_A": "Mo 0.00 0.00 0.00; Co 0.00 0.65 -2.22; Si -1.97 -0.46 -1.46; Si 1.97 -0.46 -1.46; Si 0.00 2.80 -1.41; Si 0.00 -1.53 -2.99; Co -1.85 -2.61 -2.16; Co 1.85 -2.61 -2.16; Si 1.87 1.72 -2.99; Si -1.87 1.72 -2.99; Si 0.00 -3.75 -1.52"}, "other site 1": {"energy_over_the_lowest_site_eV": 2.37, "nearest_neighbours_A": "1 Co at 2.25", "height_over_the_clean_slab's_outermost_atom_A": 1.43, "most_displaced_atom_of_the_slab": "Si, by 0.16 Å", "adatom's_Bader_charge_e": 0.46, "adatom's_Hirshfeld_moment_muB": 2.24, "cell's_moment_muB": 2.34, "change_in_the_work_function_eV": -0.86, "atoms_around_the_adatom_A": "Mo 0.00 0.00 0.00; Co 0.00 0.00 -2.25; Si 0.00 2.20 -1.35; Si 1.90 -1.10 -1.35; Si -1.90 -1.10 -1.35; Si 1.88 1.09 -2.93; Si -1.88 1.09 -2.93; Si 0.00 -2.17 -2.93"}}, "clean_surface": {"work_function_eV": {"r²SCAN+rVV10": 5.36, "rev-vdW-DF2": 5.28, "RPBE": 5.04}}, "free_atom": {"moment_muB": {"r²SCAN+rVV10": 6.0, "rev-vdW-DF2": 6.0, "RPBE": 6.0}}, "run_times": ["r²SCAN+rVV10 relaxation of a clean slab (81 atoms): 831 s on 16 vCPUs (AMD EPYC).", "search for sites and paths on the learned potential PET-OMat-S v1.0.0 (82 atoms): 150 s on 8 vCPUs (AMD EPYC).", "r²SCAN+rVV10 single points that steer the search in the DFT code, 3 runs (82 atoms): 170 to 441 s each on 16 vCPUs (AMD EPYC, Intel Xeon).", "search for sites and paths on the learned potential PET-OMat-S v1.0.0, corrected to the DFT points so far, 2 runs (82 atoms): 198 to 470 s each on 8 vCPUs (AMD EPYC).", "r²SCAN+rVV10 points that settle a minimum, and its search for lower states, in the DFT code, 2 runs (82 atoms): 1,343 to 2,125 s each on 16 vCPUs (Intel Xeon).", "r²SCAN+rVV10 points that settle a saddle, and its search for lower states, in the DFT code (82 atoms): 528 s on 16 vCPUs (AMD EPYC).", "r²SCAN+rVV10 single point of a clean slab, with the search for lower states, in the DFT code (81 atoms): 349 s on 16 vCPUs (AMD EPYC).", "r²SCAN+rVV10 states of a free atom in the DFT code (1 atoms): 32 s on 8 vCPUs (AMD EPYC).", "r²SCAN+rVV10 single points for the adatom's vibrations in the DFT code, 2 runs (82 atoms): 349 to 846 s each on 16 vCPUs (AMD EPYC, Intel Xeon).", "rev-vdW-DF2 relaxation of a clean slab, 2 runs (81 atoms): 42 to 301 s each on 16 vCPUs (AMD EPYC).", "rev-vdW-DF2 single point of a clean slab, with the search for lower states, in the DFT code (81 atoms): 312 s on 16 vCPUs (AMD EPYC).", "rev-vdW-DF2 states of a free atom in the DFT code (1 atoms): 18 s on 8 vCPUs (AMD EPYC).", "rev-vdW-DF2 points that settle a minimum, and its search for lower states, in the DFT code (82 atoms): 428 s on 16 vCPUs (Intel Xeon).", "rev-vdW-DF2 points that settle a saddle, and its search for lower states, in the DFT code (82 atoms): 687 s on 16 vCPUs (Intel Xeon).", "RPBE relaxation of a clean slab, 2 runs (81 atoms): 31 to 265 s each on 16 vCPUs (AMD EPYC, Intel Xeon).", "RPBE single point of a clean slab, with the search for lower states, in the DFT code (81 atoms): 216 s on 16 vCPUs (AMD EPYC).", "RPBE states of a free atom in the DFT code (1 atoms): 9 s on 8 vCPUs (AMD EPYC).", "RPBE points that settle a minimum, and its search for lower states, in the DFT code (82 atoms): 315 s on 16 vCPUs (AMD EPYC).", "RPBE points that settle a saddle, and its search for lower states, in the DFT code (82 atoms): 1,026 s on 16 vCPUs (Intel Xeon)."]}